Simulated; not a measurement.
{"formula": "Zr7Co2Pt2", "space_group": "Imm2", "property": "optical response and colour of a metal", "method": {"name": "r²SCAN", "program": "dft", "known_error": "In our tests on 21 metals, its reflectance near 633 nm missed the measured one by 4 percentage points in the median, but by 19 to 28 in copper, TiN and AuAl₂, and in an earlier test by 38 in VN."}, "notes": ["The spectrum is that of independent particles, without local fields or spin–orbit coupling. The free electrons' damping isn't calculated, but taken as 0.1 eV. The transitions between bands are smeared by 0.1 eV, and their lifetimes, which would smooth peaks and dips, are left out.", "A reflectance is a flat surface's at normal incidence, and the colour is that of its mirror reflection in daylight. They and ε are means over polarisations. The film is free-standing and has that mean ε, and the sunlight is AM1.5G. The sphere is far smaller than the wavelength, and a value for a range is a mean over photon energy.", "The lowest plasmon is taken as the first energy at which ε₁ rises through zero with an ε₂ under 2, or under 5 if that zero is sharp. The strongest peak of energy loss can lie far higher. Over 8 eV ε₁ often grazes zero, so the plasmon can be many eV wide, and another zero could have counted. Its energy hasn't been tested against measurement.", "The remaining notes are on the crystal's structure and ground state.", "r²SCAN puts the magnetic metals Cr, Fe and Co too low in energy beside many of their compounds, so one that has been made can seem unstable, most of all where that element is among its competing phases."], "values": {"unscreened_plasma_energy_of_free_electrons_eV": 2.4, "least_unscreened_plasma_energy_over_polarisations_eV": 1.52, "polarisation_of_plasmon_and_onset": "along a", "lowest_plasmon_eV": 14.71, "interband_onset_eV": null, "reflectance_percent": {"450 nm": 53, "550 nm": 55, "633 nm": 58, "650 nm": 59}, "permittivity_at_633_nm": {"ε1": -3.0, "ε2": 22}, "interband_ε2": {"0.5 eV": 100, "0.75 eV": 60, "1 eV": 44, "1.25 eV": 37, "1.5 eV": 30, "2 eV": 22, "3 eV": 16, "5 eV": 11}, "plasmonic_quality_−ε1/ε2_at_633_nm": 0.13, "colour_CIELAB": {"L*": 79, "a*": 2, "b*": 2, "C*": 3}, "sunlight_absorbed_by_an_opaque_piece_percent": 39, "daylight_through_a_10_nm_film_percent": 22, "width_of_hyperbolic_range_eV": 0.0, "absorption_of_a_small_sphere_in_water_um2_per_um3": {"400 to 700 nm": 14, "700 to 1350 nm": 4.3}, "mean_interband_ε2_from_800_to_2500_nm": 50}, "structure": {"cell": {"a": 3.378, "b": 13.994, "c": 9.147}, "sites": [["Zr", "2a", 0, 0, 0], ["Zr", "4d", 0, 0.124, 0.3983], ["Zr", "4d", 0, 0.3085, 0.6143], ["Zr", "4d", 0, 0.3705, 0.262], ["Co", "4d", 0, 0.2317, 0.9212], ["Pt", "2a", 0, 0, 0.6374], ["Pt", "2b", 0, 0.5, 0.7426]], "relaxed_in": "r²SCAN", "starting_structure": "a calculated one from the Alexandria database"}, "ground_state": {"method": "r²SCAN", "program": "dft", "energy_above_hull_meV_per_atom": 98, "magnetic_order": "none"}, "notes_on_the_results": {"notes": ["The free electrons' plasma energy is 2.40 eV (3.4 along a, 1.5 along b and 1.7 along c). The plasmon is given for light polarised along a, where the crystal conducts best. That polarisation's ε₁ first rises through zero at 2.60 eV, but with an ε₂ of 18 that is too damped to count as a plasmon. The lowest zero that is sharp, or has little loss, is the plasmon at 14.71 eV.", "For light polarised along a, the ε₂ of the transitions between bands is already over 1 at 0.3 eV, the lowest energy that is looked at, so no onset is given. A clear window, in which it stays under 1 just above the plasmon, is looked for only where the plasmon lies under 5 eV.", "At 633 nm, by axis, ε is −4.9 + 21i along a, 0.81 + 23i along b and −4.8 + 23i along c. Depending on the polarisation, it reflects 59% along a, 56% along b and 60% along c, a contrast of 4 points.", "The absorption of a small sphere of it in water has no strong, clear peak between 0.5 and 5 eV, but rises to 50 μm² per μm³ by 5 eV. The sphere's plasmon needs ε₁ near −3.5 and a small ε₂.", "From 1.63 eV to 2.10 eV, ε₁ is negative for one polarisation and positive for another, and that is the widest of several such stretches. But to count as hyperbolic it has to be larger in size than ε₂ in both, and no such range is 0.05 eV wide. Within that stretch it comes nearest at 1.80 eV, where ε is −6.8 + 25i along a, 1.4 + 24i along b and −4.5 + 27i along c."]}, "run_times": {"this_property": ["r²SCAN single point with independent-particle optics (11 atoms, 320 k-points, 160-point k-mesh for the optics, 197 bands, k·p interpolation between the k-points): 8.2 min on 4 vCPUs (Intel Xeon)."]}}